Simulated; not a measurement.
{"formula": "CuOF2", "space_group": "C2/m", "property": "band gap", "method": {"name": "HSE06, without phonons or spin–orbit coupling", "program": "dft", "known_error": "In our tests on nine magnetic oxides of copper, HSE06's gap was always wider than the measured one, by 1.4 eV on average."}, "notes": ["Whether the gap is direct is judged in the zone of the magnetic cell, which is twice as large as the crystal's primitive cell and folds its bands.", "Excitations within a partly filled d shell can absorb light far below this gap.", "The remaining notes are on the crystal's structure and ground state.", "r²SCAN+rVV10 can choose the wrong magnetic order, or give one to a crystal that really has none."], "caution": "The crystal's structure or ground state is in some doubt; see the notes after the results.", "structure": {"cell": {"a": 6.237, "b": 2.897, "c": 11.504, "beta": 106.7}, "sites": [["Cu", "4i", 0.1973, 0, 0.3273], ["O", "4i", 0.0384, 0, 0.9576], ["F", "4i", 0.2127, 0, 0.7562], ["F", "4i", 0.3982, 0, 0.591]], "relaxed_in": "r²SCAN+rVV10", "starting_structure": "a calculated one from the Alexandria database"}, "values": {"band_gap_eV": 3.8, "gap_type": "direct", "least_direct_gap_eV": 3.8, "sizes_of_the_largest_moments_within_atomic_spheres_μB": {"Cu": 0.82, "O": 0.56}}, "ground_state": {"method": "r²SCAN+rVV10", "program": "dft", "energy_above_hull_meV_per_atom": 63, "band_gap_eV": 1.29, "magnetic_order": "antiferromagnetic"}, "notes_on_the_results": {"notes": ["The remaining notes are on the crystal's structure and ground state.", "The crystal's relaxation moved far from the starting structure.", "In its magnetic order, a distortion strains the crystal by up to 0.3% and shifts atoms by up to 0.02 Å, which is averaged out in the structure that is given."]}, "run_times": {"this_property": ["HSE06 single point with band energies (16 atoms, 36 k-points, bands at 8 k-points, spin-polarised): 47 s on 16 vCPUs (AMD EPYC)."]}}